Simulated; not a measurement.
{"material": "amorphous SiO₂/largely crystalline HfO₂ with an oxide layer of 75% Dy and 25% Ge", "family": "dipole layers between amorphous silica and largely crystalline hafnia", "design": {"dopant": "Ge", "codopant": "Dy", "share": 75}, "added_cations_1e14_per_cm2": {"Dy": 5.44, "Ge": 1.81}, "method": "Learned potentials made this structure. NEP89 quenched the two films, and PET-MAD relaxed them, and then, with every mass set to 25 u, melted the middle of the stack at 5000 K, held it at 3200 K for 4.5 ps, cooled it to 1400 K in 9 ps and then to 100 K, and relaxed it. r²SCAN in our DFT code at 500 eV (PAW, Γ point, dipole correction) then relaxed it for up to 12 steps, towards 0.12 eV/Å. Atoms tagged 0 stayed where the potentials put them, and those tagged 2 moved as one body. The undoped stacks' and crystalline oxides' values were calculated beforehand in our DFT code, with the same PAW files. A threshold shift is the vacuum step of a blank, which is the same stack with a layer of HfO₂, less this stack's. The learned potential is poor for open 4f shells, so it melted Y in place of Dy, and only the DFT relaxation tells the two apart. There Dy is trivalent, with its 4f electrons held in the core, so their levels are left out of the gap.", "check_against_measurements": "This method missed its check: for six elements, differences between mean shifts were 0.32 V off, where 0.25 was allowed and predicting no change gives 0.44. That supports a large change's direction, and not its size. The other quantities are unchecked. Measured with Dy alone, in other stacks: about −0.25 V from a 1 nm cap, of which an unknown share reached the interface (Van Elshocht et al., Journal of Vacuum Science and Technology B 27, 209, 2009). No measured shift was compared for Ge.", "limits": "There is no silicon channel, gate metal or fixed charge, and the layer was put at the interface by hand. The potentials have no explicit long-range electrostatics. PET-MAD's energies favour large dipoles more than r²SCAN's do, so it probably exaggerates differences between layers. The slab's free faces can set its gap. The melt's height is fixed by an assumed volume for each oxide, which the added thickness mostly repeats.", "note": "This is one small glass. Its step scatters from glass to glass by 0.6 to 1.2 V, depending on the layer, so only the mean of many is a prediction. A state's shares are as our DFT code divides it among the atoms, and another division would give other shares.", "caution": "Some of these results are doubtful; see the notes after them.", "zero_of_the_shifts": "The blank only adds HfO₂ to HfO₂, which should shift nothing, yet its vacuum step lies 0.26 ± 0.05 V from that of the stack with no layer, for an unknown cause. So the zero of these shifts is unsure by about that much, and those from the blank were mostly more negative than the measured ones.", "threshold_shift_of_all_cells_V": {"mean": -0.312, "standard_error": 0.073, "cells": 125, "mean_from_the_stack_with_no_layer": -0.043}, "r2SCAN": {"vacuum_step_hafnia_less_silica_eV": -0.764, "slab_gap_eV": 4.292, "highest_filled_state_shares": {"Si": 0.02, "O": 0.95, "Hf": 0.02, "Dy": 0.01, "Ge": 0.0}, "lowest_empty_state_shares": {"Si": 0.0, "O": 0.4, "Hf": 0.59, "Dy": 0.0, "Ge": 0.0}, "threshold_shift_V": -0.502, "largest_force_left_eV_per_angstrom": 0.114, "dopants": {"Dy": {"effective_coordination_number": 4.83, "oxygen_bond_angstrom": 2.24, "share_of_its_oxygens_on_Si": 0.67, "share_of_its_oxygens_on_Hf": 0.3}, "Ge": {"effective_coordination_number": 3.94, "oxygen_bond_angstrom": 1.754, "share_of_its_oxygens_on_Si": 0.5, "share_of_its_oxygens_on_Hf": 0.38}}, "Si_O_Si_bridges": 40, "oxygens_on_one_Si": 17, "O_O_bonds": 0}, "structure_from_the_learned_potentials": {"cell_angstrom": [10.5, 10.5, 29.0], "elements": "Si O Si O O O O O O Si O O Si O O O Si O O O Si O O O Si O O O O O Si O Si Si Si Si Si Si O O O O O Si Si O O O Si O O Si O Si Si O O Si O Si O O O O Si O O O O O Si O O O O Hf O O O O Hf O O Hf O Hf Hf O O O O O Hf O Hf O Hf O Hf Hf Hf O Hf O Hf O Hf O Hf O O Hf O O Hf O Hf O O O O O O Hf Hf Hf Hf O O O O Hf O O O O O O O O O Hf O O O O Dy Dy O O Dy O Dy O O O Ge Ge Dy O O O Dy O O", "tags": "110101100111101110000000111110101111000111001001001010011001101110010001122221121222121211112112111212122211222112112211121112211222222211112212111111111111111111111", "positions_angstrom": [[9.328, 10.454, 16.614], [10.296, 9.199, 16.985], [9.562, 9.841, 6.376], [10.241, 6.486, 14.337], [8.583, 8.67, 5.767], [1.287, 1.648, 13.731], [2.798, 4.358, 11.72], [3.155, 3.699, 7.931], [9.185, 4.072, 5.671], [3.755, 5.635, 11.309], [1.063, 10.322, 9.589], [0.414, 7.452, 11.949], [8.039, 7.825, 9.492], [2.905, 9.26, 7.663], [3.449, 9.266, 10.226], [6.7, 1.503, 10.78], [2.168, 9.239, 9.203], [1.441, 1.63, 7.366], [7.373, 2.01, 5.85], [2.531, 6.176, 7.38], [7.741, 3.559, 6.302], [5.068, 5.57, 7.66], [2.299, 7.861, 5.44], [6.284, 1.317, 8.122], [3.528, 8.465, 14.336], [1.433, 2.98, 9.714], [9.444, 6.88, 9.583], [5.216, 2.87, 12.555], [7.456, 6.722, 12.868], [8.574, 0.166, 7.392], [6.363, 6.833, 11.74], [7.752, 3.458, 7.957], [3.92, 8.516, 11.559], [7.085, 2.25, 9.261], [6.447, 2.953, 11.56], [0.515, 3.158, 13.678], [7.122, 0.737, 6.865], [2.515, 6.272, 5.763], [0.587, 4.054, 7.386], [3.506, 9.309, 12.918], [10.008, 0.832, 15.442], [3.585, 5.636, 9.729], [2.121, 0.061, 5.462], [1.067, 1.28, 5.797], [0.41, 6.981, 10.393], [4.037, 5.784, 5.286], [10.129, 0.573, 5.463], [3.155, 7.064, 11.742], [3.575, 5.255, 8.215], [0.416, 9.106, 6.887], [7.714, 3.904, 12.066], [7.108, 8.424, 6.466], [9.556, 0.636, 12.475], [5.492, 5.781, 6.1], [1.964, 9.177, 6.337], [8.376, 9.19, 10.176], [5.508, 8.206, 11.537], [1.657, 3.068, 8.102], [7.347, 8.009, 8.026], [1.374, 4.014, 10.962], [7.118, 6.656, 10.25], [6.373, 9.893, 6.307], [5.8, 6.308, 18.436], [1.445, 7.765, 9.469], [0.611, 7.615, 13.606], [0.985, 2.749, 5.088], [1.237, 5.369, 5.215], [8.735, 2.319, 9.698], [6.233, 7.219, 5.834], [6.572, 4.59, 5.774], [0.334, 4.105, 5.785], [6.378, 3.656, 9.966], [5.278, 5.581, 11.799], [2.271, 8.122, 22.091], [0.508, 3.189, 23.906], [4.02, 7.009, 22.378], [5.766, 5.602, 21.892], [0.468, 1.62, 20.204], [3.746, 9.749, 18.836], [7.524, 0.382, 23.843], [5.591, 0.216, 19.739], [4.016, 3.193, 23.905], [0.515, 0.38, 23.849], [4.014, 1.758, 22.38], [0.754, 9.612, 19.66], [0.52, 7.006, 22.385], [9.214, 5.242, 19.797], [7.512, 3.192, 23.902], [7.491, 4.03, 19.941], [7.455, 2.864, 16.365], [3.953, 6.643, 16.67], [4.039, 4.39, 15.236], [9.263, 4.342, 23.48], [1.729, 4.036, 14.263], [5.614, 4.94, 19.84], [2.259, 0.345, 21.895], [9.438, 0.192, 19.839], [4.935, 1.882, 15.41], [7.58, 2.586, 18.342], [2.262, 4.341, 23.48], [2.321, 0.475, 19.621], [5.764, 2.873, 22.085], [0.22, 8.012, 18.536], [4.013, 5.633, 23.846], [0.51, 1.755, 22.378], [4.027, 8.441, 23.906], [7.415, 7.632, 18.491], [0.384, 6.779, 20.246], [5.765, 4.343, 23.474], [7.52, 8.442, 23.904], [5.771, 8.125, 22.083], [4.215, 7.792, 18.436], [7.619, 6.642, 20.26], [9.263, 5.602, 21.899], [2.199, 5.552, 19.704], [5.987, 8.806, 19.329], [9.273, 9.594, 23.475], [9.274, 8.123, 22.091], [5.726, 3.594, 18.198], [9.636, 3.478, 14.344], [1.722, 4.571, 17.772], [0.525, 8.438, 23.912], [4.037, 1.404, 20.293], [5.644, 3.588, 16.234], [0.679, 3.01, 18.506], [7.516, 1.758, 22.374], [5.773, 9.591, 23.475], [7.852, 10.022, 16.223], [3.915, 6.89, 20.2], [5.768, 0.349, 21.892], [7.511, 5.634, 23.852], [7.52, 7.008, 22.379], [4.017, 0.382, 23.848], [2.261, 2.87, 22.094], [9.269, 0.348, 21.888], [2.257, 5.597, 21.896], [8.78, 8.958, 19.211], [7.564, 1.217, 20.143], [2.114, 7.247, 18.3], [4.816, 7.416, 14.221], [0.514, 5.63, 23.856], [2.272, 9.591, 23.48], [1.971, 1.565, 18.064], [9.262, 2.876, 22.086], [9.21, 6.561, 18.159], [0.43, 9.182, 13.924], [2.242, 5.499, 15.816], [3.584, 2.712, 13.916], [6.125, 0.97, 18.019], [3.809, 9.45, 15.543], [8.467, 4.56, 10.012], [6.098, 8.123, 16.758], [9.606, 0.423, 10.386], [6.578, 5.464, 15.564], [9.322, 3.705, 18.284], [0.638, 5.341, 10.372], [0.003, 0.359, 13.849], [5.456, 6.808, 15.746], [8.368, 5.179, 14.081], [3.744, 4.332, 19.875], [0.371, 3.404, 12.036], [2.169, 7.434, 14.313], [5.751, 10.454, 16.141], [0.603, 4.268, 20.078], [9.284, 1.031, 17.95]]}, "structure_after_r2SCAN": {"cell_angstrom": [10.5, 10.5, 29.0], "elements": "Si O Si O O O O O O Si O O Si O O O Si O O O Si O O O Si O O O O O Si O Si Si Si Si Si Si O O O O O Si Si O O O Si O O Si O Si Si O O Si O Si O O O O Si O O O O O Si O O O O Hf O O O O Hf O O Hf O Hf Hf O O O O O Hf O Hf O Hf O Hf Hf Hf O Hf O Hf O Hf O Hf O O Hf O O Hf O Hf O O O O O O Hf Hf Hf Hf O O O O Hf O O O O O O O O O Hf O O O O Dy Dy O O Dy O Dy O O O Ge Ge Dy O O O Dy O O", "tags": "110101100111101110000000111110101111000111001001001010011001101110010001122221121222121211112112111212122211222112112211121112211222222211112212111111111111111111111", "positions_angstrom": [[9.052, 10.02, 16.403], [9.866, 8.672, 16.83], [9.562, 9.841, 6.376], [10.049, 6.376, 14.252], [8.583, 8.67, 5.767], [1.026, 1.579, 13.616], [2.652, 4.349, 11.723], [3.155, 3.699, 7.931], [9.185, 4.072, 5.671], [3.649, 5.606, 11.307], [0.981, 10.308, 9.556], [0.282, 7.338, 11.885], [7.992, 7.812, 9.499], [2.905, 9.26, 7.663], [3.345, 9.282, 10.252], [6.549, 1.53, 10.78], [2.105, 9.238, 9.186], [1.441, 1.63, 7.366], [7.373, 2.01, 5.85], [2.531, 6.176, 7.38], [7.741, 3.559, 6.302], [5.068, 5.57, 7.66], [2.299, 7.861, 5.44], [6.284, 1.317, 8.122], [3.37, 8.234, 14.302], [1.41, 2.95, 9.703], [9.374, 6.853, 9.528], [5.035, 2.945, 12.489], [7.326, 6.731, 12.851], [8.574, 0.166, 7.392], [6.253, 6.83, 11.708], [7.752, 3.458, 7.957], [3.802, 8.483, 11.559], [7.015, 2.239, 9.282], [6.284, 2.991, 11.519], [0.228, 3.07, 13.555], [7.122, 0.737, 6.865], [2.515, 6.272, 5.763], [0.587, 4.054, 7.386], [3.375, 9.198, 12.95], [10.002, 0.537, 15.532], [3.517, 5.592, 9.729], [2.121, 0.061, 5.462], [1.067, 1.28, 5.797], [0.34, 6.948, 10.319], [4.037, 5.784, 5.286], [10.129, 0.573, 5.463], [3.027, 7.033, 11.69], [3.575, 5.255, 8.215], [0.416, 9.106, 6.887], [7.571, 3.934, 12.012], [7.108, 8.424, 6.466], [9.317, 0.553, 12.496], [5.492, 5.781, 6.1], [1.964, 9.177, 6.337], [8.323, 9.167, 10.203], [5.394, 8.196, 11.499], [1.657, 3.068, 8.102], [7.347, 8.009, 8.026], [1.251, 4.003, 10.92], [7.055, 6.653, 10.244], [6.373, 9.893, 6.307], [5.262, 5.764, 18.199], [1.382, 7.756, 9.426], [0.447, 7.502, 13.545], [0.985, 2.749, 5.088], [1.237, 5.369, 5.215], [8.643, 2.281, 9.736], [6.233, 7.219, 5.834], [6.572, 4.59, 5.774], [0.334, 4.105, 5.785], [6.295, 3.667, 9.91], [5.183, 5.569, 11.749], [1.719, 7.463, 21.917], [-0.044, 2.53, 23.732], [3.468, 6.349, 22.204], [5.214, 4.943, 21.718], [-0.085, 1.003, 20.035], [3.17, 9.133, 18.812], [6.972, -0.277, 23.669], [5.022, -0.402, 19.557], [3.464, 2.534, 23.731], [-0.037, -0.28, 23.675], [3.462, 1.098, 22.206], [0.228, 8.986, 19.505], [-0.032, 6.346, 22.211], [8.691, 4.606, 19.618], [6.96, 2.532, 23.728], [6.973, 3.386, 19.817], [6.917, 2.033, 16.207], [3.669, 6.472, 16.416], [3.673, 4.126, 15.227], [8.711, 3.682, 23.305], [1.413, 3.984, 14.121], [5.156, 4.392, 19.638], [1.707, -0.314, 21.72], [8.919, -0.43, 19.677], [4.522, 1.626, 15.085], [7.047, 1.952, 18.216], [1.71, 3.681, 23.306], [1.762, -0.096, 19.491], [5.212, 2.214, 21.91], [-0.288, 7.412, 18.358], [3.461, 4.973, 23.672], [-0.042, 1.096, 22.203], [3.475, 7.781, 23.732], [6.932, 7.031, 18.304], [-0.124, 6.148, 20.051], [5.213, 3.683, 23.3], [6.968, 7.782, 23.73], [5.219, 7.466, 21.909], [3.684, 7.249, 18.346], [7.042, 5.961, 20.075], [8.711, 4.942, 21.725], [1.684, 4.878, 19.508], [5.447, 8.2, 19.108], [8.721, 8.934, 23.301], [8.722, 7.464, 21.917], [5.312, 3.092, 17.962], [9.342, 3.307, 14.242], [1.225, 3.961, 17.57], [-0.027, 7.779, 23.738], [3.499, 0.818, 20.122], [5.334, 3.222, 15.998], [0.127, 2.397, 18.242], [6.964, 1.098, 22.199], [5.221, 8.931, 23.301], [7.694, 9.759, 15.642], [3.344, 6.28, 20.038], [5.216, -0.311, 21.718], [6.959, 4.975, 23.678], [6.968, 6.349, 22.205], [3.465, -0.277, 23.674], [1.709, 2.21, 21.92], [8.717, -0.311, 21.714], [1.705, 4.938, 21.722], [8.279, 8.342, 19.024], [7.026, 0.584, 19.974], [1.601, 6.571, 18.007], [4.604, 7.138, 14.054], [-0.038, 4.971, 23.682], [1.72, 8.932, 23.306], [1.444, 0.963, 17.917], [8.71, 2.216, 21.912], [8.714, 5.948, 17.992], [0.29, 9.081, 13.798], [1.891, 5.258, 15.827], [3.254, 2.648, 13.698], [5.63, 0.336, 17.856], [3.749, 9.138, 15.544], [8.397, 4.54, 9.998], [6.24, 7.565, 16.44], [9.538, 0.399, 10.408], [6.268, 5.02, 15.305], [8.754, 3.128, 18.08], [0.574, 5.314, 10.258], [-0.202, 0.245, 13.844], [5.232, 6.461, 15.549], [8.172, 5.124, 14.0], [3.286, 3.751, 19.664], [0.15, 3.392, 11.912], [1.974, 7.28, 14.253], [5.635, 10.332, 15.764], [0.08, 3.614, 19.852], [8.814, 0.458, 17.816]]}, "notes_on_the_results": {"known_limit": "Where our DFT code holds a lanthanide's 4f shell in the core, it uses pslibrary's PAW files with an added f projector. That projector was set by agreement with VASP, so a repeat in VASP isn't wholly independent. "}, "run_times": ["melt and quench of 2 cells with the learned potential PET-MAD, 64 runs (165 atoms): 2,456 to 5,057 s each on 4 vCPUs (AMD EPYC, Intel Xeon).", "r²SCAN relaxation in our DFT code, 128 runs (165 atoms): 150 to 1,393 s each on 16 vCPUs (AMD EPYC, Intel Xeon).", "HSE06 single point in our DFT code, 3 runs (165 atoms): 461 to 1,679 s each on 16 vCPUs (AMD EPYC, Intel Xeon)."]}